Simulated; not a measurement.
{"formula": "C12H12Cl2N2O4S", "space_group": "P-1", "property": "band gap", "method": {"name": "HSE06, without phonons or spin–orbit coupling, but for the values that name the coupling", "program": "dft", "known_error": "In our tests on crystals of molecules or rare-gas atoms, HSE06's gap was 2 to 4.6 eV narrower than our G₀W₀'s and 3.8 narrower than one measured band gap, though 0.3 above one edge of absorption."}, "notes": ["Coordinates of k are in the reciprocal axes of the conventional cell."], "values": {"band_gap_eV": 4.38, "gap_type": "indirect", "valence_top_at": "Γ", "conduction_bottom_at": "zone-boundary point k = (0, 0.5, 0)", "least_direct_gap_eV": 4.47, "least_direct_gap_at": "zone-boundary point k = (0, 0, 0.5)", "band_gap_with_spin_orbit_eV": 4.38}, "structure": {"cell": {"a": 6.501, "b": 7.792, "c": 13.286, "alpha": 82.43, "beta": 81.41, "gamma": 88.58}, "sites": [["C", "2i", 0.0262, 0.3258, 0.2867], ["C", "2i", 0.0475, 0.2975, 0.3897], ["C", "2i", 0.0881, 0.1296, 0.6031], ["C", "2i", 0.1018, 0.1153, 0.7069], ["C", "2i", 0.1865, 0.2822, 0.2123], ["C", "2i", 0.2305, 0.2247, 0.42], ["C", "2i", 0.251, 0.2002, 0.53], ["C", "2i", 0.2768, 0.1749, 0.7395], ["C", "2i", 0.3671, 0.2076, 0.242], ["C", "2i", 0.3891, 0.1793, 0.3452], ["C", "2i", 0.4291, 0.2561, 0.563], ["C", "2i", 0.4401, 0.2456, 0.6672], ["H", "2i", 0.0265, 0.9348, 0.2356], ["H", "2i", 0.0518, 0.9131, 0.4212], ["H", "2i", 0.0764, 0.6632, 0.5538], ["H", "2i", 0.0396, 0.252, 0.0882], ["H", "2i", 0.1374, 0.4529, 0.0869], ["H", "2i", 0.1412, 0.2374, 0.8785], ["H", "2i", 0.2545, 0.0389, 0.8842], ["H", "2i", 0.3016, 0.2873, 0.0593], ["H", "2i", 0.4043, 0.2196, 0.871], ["H", "2i", 0.4453, 0.6837, 0.4923], ["H", "2i", 0.4922, 0.1758, 0.1836], ["H", "2i", 0.4686, 0.8786, 0.6323], ["O", "2i", 0.0871, 0.6687, 0.0834], ["O", "2i", 0.2108, 0.8396, 0.9225], ["O", "2i", 0.2441, 0.9504, 0.0817], ["O", "2i", 0.4576, 0.7062, 0.0308], ["N", "2i", 0.1652, 0.3192, 0.1046], ["N", "2i", 0.2744, 0.1697, 0.8486], ["S", "2i", 0.2535, 0.7946, 0.0308], ["Cl", "2i", 0.2021, 0.586, 0.7483], ["Cl", "2i", 0.3494, 0.6666, 0.2933]], "relaxed_in": "r²SCAN+rVV10", "starting_structure": "a measured one from the Crystallography Open Database"}, "ground_state": {"method": "r²SCAN+rVV10", "program": "dft", "energy_above_hull_meV_per_atom": 223, "band_gap_eV": 3.63, "magnetic_order": "none"}, "notes_on_the_results": {"notes": ["Spin–orbit coupling doesn't change the gap in r²SCAN on this structure, and so is taken not to change HSE06's."]}, "run_times": {"this_property": ["HSE06 single point with band energies (66 atoms, 12 k-points, bands at 6 k-points): 39 s on 32 vCPUs (Intel Xeon).", "r²SCAN single point, 2 runs (66 atoms): 6 s (18 k-points) and 14 s (72 k-points) on 16 vCPUs (AMD EPYC).", "r²SCAN single point with band energies, 2 runs (66 atoms, 18 k-points): 19 s (bands at 80 k-points) and 21 s (bands at 14 k-points) on 16 vCPUs.", "r²SCAN+SOC single point with band energies (66 atoms, 18 k-points, with a search for the band edges over many further k-points): 49 s on 16 vCPUs (Intel Xeon).", "Together these used 50 vCPU-minutes.", "Of these, the runs added for a study of the band edges with spin–orbit coupling (methods run: r²SCAN, r²SCAN+SOC) used 29 vCPU-minutes.", "A calculation may also rest on runs that weren't added for it."]}}